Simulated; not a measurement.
{"formula": "ZnInGa", "space_group": "F-43m", "property": "optical response and colour of a metal", "method": {"name": "r²SCAN", "program": "dft", "known_error": "In our tests on 21 metals, its reflectance near 633 nm missed the measured one by 4 percentage points in the median, but by 19 to 28 in copper, TiN and AuAl₂, and in an earlier test by 38 in VN."}, "notes": ["The spectrum is that of independent particles, without local fields or spin–orbit coupling. The free electrons' damping isn't calculated, but taken as 0.1 eV. The transitions between bands are smeared by 0.1 eV, and their lifetimes, which would smooth peaks and dips, are left out.", "A reflectance is a flat surface's at normal incidence, and the colour is that of its mirror reflection in daylight. They and ε are means over polarisations. The film is free-standing and has that mean ε, and the sunlight is AM1.5G. The sphere is far smaller than the wavelength, and a value for a range is a mean over photon energy.", "The lowest plasmon is taken as the first energy at which ε₁ rises through zero with an ε₂ under 2, or under 5 if that zero is sharp. The strongest peak of energy loss can lie far higher. Over 8 eV ε₁ often grazes zero, so the plasmon can be many eV wide, and another zero could have counted. Its energy hasn't been tested against measurement."], "structure": {"cell": {"a": 6.287}, "sites": [["Zn", "4a", 0, 0, 0], ["In", "4c", 0.25, 0.25, 0.25], ["Ga", "4d", 0.75, 0.75, 0.75]], "relaxed_in": "r²SCAN", "starting_structure": "a calculated one from the Alexandria database"}, "values": {"unscreened_plasma_energy_of_free_electrons_eV": 8.86, "lowest_plasmon_eV": 11.98, "interband_onset_eV": null, "reflectance_percent": {"450 nm": 83, "550 nm": 86, "633 nm": 87, "650 nm": 87}, "permittivity_at_633_nm": {"ε1": -39, "ε2": 21}, "interband_ε2": {"0.5 eV": 22, "0.75 eV": 14, "1 eV": 15, "1.25 eV": 54, "1.5 eV": 88, "2 eV": 19, "3 eV": 8.2, "5 eV": 2.4}, "plasmonic_quality_−ε1/ε2_at_633_nm": 1.9, "colour_CIELAB": {"L*": 94, "a*": -1, "b*": 2, "C*": 2}, "sunlight_absorbed_by_an_opaque_piece_percent": 17, "daylight_through_a_10_nm_film_percent": 15, "absorption_of_a_small_sphere_in_water_um2_per_um3": {"400 to 700 nm": 7.4, "700 to 1350 nm": 2.0}, "mean_interband_ε2_from_800_to_2500_nm": 37}, "ground_state": {"method": "r²SCAN", "program": "dft", "energy_above_hull_meV_per_atom": 45, "magnetic_order": "none"}, "notes_on_the_results": {"notes": ["The mean ε₁ first rises through zero at 1.18 eV, but with an ε₂ of 46 that is too damped to count as a plasmon. The lowest zero that is sharp, or has little loss, is the plasmon at 11.98 eV.", "Up to 8 eV, the mean ε₂ of the transitions between bands has local peaks of 90 at 1.4 eV and 10 at 3.4 eV. It is already over 1 at 0.3 eV, the lowest energy that is looked at, so no onset is given. A clear window, in which it stays under 1 just above the plasmon, is looked for only where the plasmon lies under 5 eV.", "Between 0.5 and 5 eV, a small sphere of it in water absorbs with its most prominent peak at 3.24 eV, where its cross-section for each volume is 22 μm² per μm³ and ε is −11 + 9.9i. By 5 eV that cross-section has risen further, to 81. The sphere's plasmon needs ε₁ near −3.5 and a small ε₂."]}, "run_times": {"this_property": ["r²SCAN single point with independent-particle optics (3 atoms, 1,024 k-points, 39 bands, k·p interpolation between the k-points): 23 s on 4 vCPUs (Intel Xeon)."]}}